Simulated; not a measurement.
{"formula": "UPtSn", "space_group": "P-62m", "property": "phonon-limited electrical resistivity", "method": {"name": "An attempt at harmonic phonons and their coupling to each spin's electrons by linear response in PBEsol, without spin–orbit coupling, and then at the Boltzmann equation with the spins held as they came out, whose result our own script scales to the converged plasma energies", "program": "dft"}, "notes": ["Magnons and disorder of the spins are left out. They add to the resistivity and mix the two spins' currents, the more so the nearer the ordering temperature is, which isn't calculated here. PBEsol treats the f electrons of U as ordinary band electrons, which is wrong where they are nearly localised. Spin–orbit coupling, which mixes the spins, is left out too, and may matter with U and Pt.", "These numbers are for spins that are held in order, which can itself make directions differ. If the real crystal orders only below 300 K, or not at all, then at 300 K its current isn't polarised, and any disordered moments may scatter more than the phonons do.", "It's in PBEsol since we don't run r²SCAN's linear response on magnets.", "The remaining notes are on the crystal's structure and ground state.", "A partly filled 5f shell has several states in r²SCAN, and a calculation can end in one that is up to 0.1 eV per atom above the lowest, with another gap and another ranking of the magnetic orders. In our tests, r²SCAN's volumes for metals with moments on uranium ran from 4% too small to 7% too large.", "DFT can miss strong correlation in the 5f bands of uranium, so the real states at the Fermi level may be quite different.", "r²SCAN can give a metal moments that are too large, or that the real one lacks, and can choose the wrong order."], "caution": "Some of these results are doubtful; see the notes after them.", "structure": {"cell": {"a": 7.549, "c": 4.129}, "sites": [["U", "3f", 0.4081, 0, 0], ["Pt", "1a", 0, 0, 0], ["Pt", "2d", "1/3", "2/3", 0.5], ["Sn", "3g", 0.7468, 0, 0.5]], "relaxed_in": "r²SCAN", "starting_structure": "a calculated one from the Materials Project"}, "values": {"resistivity_300K_microohm_cm": null}, "ground_state": {"method": "r²SCAN", "program": "dft", "energy_above_hull_meV_per_atom": 16, "magnetic_order": "antiferromagnetic"}, "notes_on_the_results": {"notes": ["No value is given. It is a semimetal or a poor metal, with a plasma energy of 0.99 eV and 2.17 states per eV per atom in PBEsol for both spins together, whose few or slow carriers depend too much on the functional and the mesh.", "Its electrons' mean free path would be only a few atomic spacings, where the Boltzmann equation fails. The run's numbers follow all the same. They may be far off.", "The DFT code relaxed the crystal again in PBEsol, starting from the ground state's magnetic order, where its volume is 6.0% smaller and its cell's proportions change by 2%. The moments within its atoms' spheres are 19% below the ground state's. Linear response gave its harmonic phonons and their coupling to each spin's electrons, on a mesh that stands for a supercell 11 Å wide.", "With the spins held as they came out, the Boltzmann equation gives a perfect crystal 1250 μΩ cm from phonons at 300 K, as the inverse of its mean conductivity. Its principal values are 1195, 1277 and 1282. The mean free path, weighted by the current, is 0.369 nm. That is so short that a real crystal's resistivity would begin to saturate.", "Carriers, in PBEsol: those of each spin have a plasma energy of 0.70 eV and 1.08 states per eV per atom, with λ = 1.05 and λ_tr = 1.05. λ_tr counts each collision by how much it turns the current.", "The two spins conduct alike along every direction, so the current isn't polarised.", "By Drude's formula, the resistivity is scaled from the plasma energies on the Fermi surface's mesh to the converged ones. On half as many points along each axis of that mesh, it differs by up to 17%. For a spin that carries much of the current, the density of states on the mesh for the Fermi surface is 4% above the converged one, so λ is probably about as much too high. The phonons' own mesh wasn't refined. At q = (0, 0, 0.25), q = (0, 0.5, 0) and q = (0.5, 0, 0.25) in the reciprocal axes of the cell that is given, where a distortion would double the magnetic cell, the phonons are merely interpolated, so an instability there could be missed.", "The remaining notes are on the crystal's structure and ground state.", "The crystal lies 16 meV per atom above another structure of this formula, a measured one (COD 1522661) in space group F-43m.", "The ground state's moments on uranium are the spins alone, without the orbital moments that spin–orbit coupling brings. The real moments on uranium, and their order, may be quite different, and in many such metals they vanish.", "In its magnetic order, a distortion shifts atoms by up to 0.04 Å, which is averaged out in the structure that is given.", "Spin–orbit coupling takes the ground state's density of states at the Fermi level from 0.52 to 0.70 per eV per atom. So large a change may come from a sharp peak, and is then unreliable."], "on_the_method": {"known_error": "It leaves out magnons and disorder of the spins, and in our tests it gave 0.24 to 0.79 times the measured resistivities of seven magnets that are ordered at 300 K, and Fe's current a polarisation of 21%, against 77% measured in a film (arXiv:2412.20531), but no crystal in those tests has f electrons among its bands. Those runs had passed the checks that this one failed."}}, "run_times": {"this_property": ["PBEsol single point (18 atoms, 3×3×3 k-mesh, spin-polarised): 38 s on 4 vCPUs (Intel Xeon).", "PBEsol single point (18 atoms, 240 k-points, spin-polarised): 66 s on 16 vCPUs (Intel Xeon).", "PBEsol relaxation (18 atoms, 96 k-points, spin-polarised, 9 steps): 4.1 min on 16 vCPUs (Intel Xeon).", "PBEsol DFPT electron–phonon coupling with its ground state and Boltzmann resistivity (18 atoms, 108 k-points, 4-point q-mesh, 2,048-point fine k- and q-mesh, spin-polarised): 10 h on 60 vCPUs (Intel Xeon).", "Together these used 623 vCPU-hours."]}}